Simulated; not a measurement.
{"formula": "Be4Si2O7(OH)2", "space_group": "Cmc2_1", "property": "the elastic constants, and the bulk, shear and Young's moduli, in a hybrid", "method": {"name": "small strains in a hybrid, starting from the crystal as relaxed in HSEsol", "program": "dft", "run_in": "HSEsol", "as_run": ["The DFT code strained the relaxed crystal in HSEsol. Its stresses are corrected for a coarse k-mesh by runs of r²SCAN."], "by_quantity": ["bulk modulus: HSEsol, Hill's mean"], "in_general": "The crystal is strained slightly along each independent direction, in the hybrid that relaxed it and its own magnetic order. Each cell's atoms are relaxed on a coarse k-mesh, and r²SCAN's change of stress on a fine one corrects for that, except in a magnetic or correlated insulator, or where a strain nearly closes r²SCAN's gap. The moduli are Hill's means at 0 K. The DFT code relaxes the crystal and each strained cell's atoms, and gives the stresses. Our own scripts combine them and fit the constants."}, "notes": ["The DFT code strained the relaxed crystal in HSEsol. Its stresses are corrected for a coarse k-mesh by runs of r²SCAN."], "structure": {"cell": {"a": 8.661, "b": 15.134, "c": 4.54}, "sites": [["Be", "8b", 0.1719, 0.0531, 0], ["Be", "8b", 0.1736, 0.2796, 0.4947], ["H", "4a", 0, 0.1348, 0.794], ["H", "4a", 0, 0.1991, 0.2805], ["Si", "8b", 0.1752, 0.386, 0.9964], ["O", "4a", 0, 0.09, 0.9456], ["O", "4a", 0, 0.2436, 0.4336], ["O", "4a", 0, 0.4159, 0.9348], ["O", "8b", 0.207, 0.2905, 0.8443], ["O", "8b", 0.2083, 0.0426, 0.3495], ["O", "8b", 0.2101, 0.3756, 0.3453]], "relaxed_in": "HSEsol", "starting_structure": "a measured one from the Crystallography Open Database"}, "values": {"bulk_modulus_in_GPa": 73, "shear_modulus_in_GPa": 79, "Young's_modulus_in_GPa": 174}, "notes_on_the_results": {"notes": ["Elastic constants in GPa (atoms relaxed under strains of about 1%, x along a and y in the plane of a and b): C₁₁ = 228, C₁₂ = 5.0, C₁₃ = 23.7, C₂₂ = 137, C₂₃ = 9.6, C₃₃ = 236, C₄₄ = 95.0, C₅₅ = 59.4, C₆₆ = 65.2.", "A polycrystal, by Hill's mean: bulk modulus 72.6 GPa, shear modulus 79.1 GPa, Young's modulus 174 GPa, Poisson's ratio 0.10.", "Held at HSEsol's lattice and not its own, and with its atoms relaxed, r²SCAN gives a bulk modulus of 76.7 GPa and a shear modulus of 80.3 GPa."]}, "run_times": {"this_calculation": ["r²SCAN relaxation in a fixed cell for the elastic constants, 7 runs (34 atoms, 64 k-points): from 13 s to 29 s (both of those: 5 steps) on 16 vCPUs (AMD EPYC), summing to 2.4 min.", "HSEsol relaxation in a fixed cell for the elastic constants, 6 runs (34 atoms, 12 k-points): from 1.7 min to 3.8 min (both of those: 5 steps) on 16 vCPUs, summing to 15 min.", "r²SCAN single point for the elastic constants, 6 runs (34 atoms, 12 k-points): 14 to 16 s each on 4 vCPUs (AMD EPYC), summing to 90 s.", "r²SCAN single point for the elastic constants, 6 runs (34 atoms, 64 k-points): 6 to 9 s each on 16 vCPUs (AMD EPYC), summing to 43 s.", "Together these used 4.8 vCPU-hours."]}}